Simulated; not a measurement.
{"formula": "Nb2VSb", "space_group": "P4_2/mmc", "property": "relaxed structure and formation energy", "method": {"name": "r²SCAN", "program": "dft", "known_error": "On magnetic metals in our tests, it missed measured formation enthalpies by 0.08 eV per atom and volumes by 2% on average. Its competing phases and elements may have used any of our builds. Put on one zero, their energies agreed within 0.13 meV per atom in nine of ten, but about one magnetic run in fifty ended in another state."}, "notes": ["A learned potential took the relaxation's first steps, and DFT finished it. No distortion of lower symmetry was looked for, except any that an order of spins or orbitals brings, so the crystal may be unstable against one.", "The values with spin–orbit coupling rest on a further run, with no atom moved and the spins started along c. All the others leave it out.", "The hull is built from a list of measured and predicted phases of these elements, in the same method. Most of those were relaxed by a learned potential and then loosely by DFT, which in a few left the potential's cell as it was.", "In our tests the cohesive energies of 22 transition metals missed by 0.4 eV per atom on average, and a compound carries its elements' errors in proportion.", "The states at the Fermi level are averaged over about 0.1 eV.", "The formation energy is relative to bcc Nb, bcc V and rhombohedral Sb.", "Our list of phases has no other structure of this formula, so none was compared."], "caution": "Some of these results are doubtful; see the notes after them.", "structure": {"cell": {"a": 5.211, "c": 5.15}, "sites": [["Nb", "4j", 0.2494, 0, 0], ["V", "2f", 0.5, 0.5, 0.25], ["Sb", "2c", 0, 0.5, 0]], "relaxed_in": "r²SCAN", "before_relaxation": {"source": "a calculated one from the Open Quantum Materials Database", "space_group": "P4_2/mmc", "cell": {"a": 5.225, "c": 5.152}, "sites": [["Nb", "4j", 0.2506, 0, 0], ["V", "2f", 0.5, 0.5, 0.25], ["Sb", "2c", 0, 0.5, 0]]}}, "values": {"formation_energy_eV_per_atom": -0.273, "energy_above_hull_meV_per_atom": 62, "cohesive_energy_eV_per_atom": 5.29, "band_gap_eV": 0.0, "states_at_fermi_level_per_eV_per_atom": 0.45, "unenhanced_sommerfeld_coefficient_mJ_per_K2_per_mol_of_atoms": 1.05, "density_g_per_cm3": 8.51, "volume_Å3_per_atom": 17.48, "magnetic_order": "antiferromagnetic", "kind_of_order_is_decided_in_this_method": true, "net_moment_μB_per_formula_unit": 0.0, "formation_energy_with_spin_orbit_eV_per_atom": -0.272, "band_gap_with_spin_orbit_eV": 0.0, "states_at_fermi_level_with_spin_orbit_per_eV_per_atom": 0.44, "dimensions_of_bonding": 3, "is_polar": false, "nearest_neighbours_Å": {"V–V": 2.58, "Nb–Nb": 2.6, "Nb–Sb": 2.89}, "neighbours": {"Nb": "6 Nb (1 at 2.60, 1 at 2.61 and 4 at 3.16 Å), 4 Sb (2 at 2.89 and 2 at 2.91 Å) and 4 V at 3.19 Å", "V": "2 V at 2.58 Å (180° apart), 4 Sb at 2.91 Å and 8 Nb at 3.19 Å", "Sb": "8 Nb (4 at 2.89 and 4 at 2.91 Å) and 4 V at 2.91 Å [icosahedron]"}, "lowest_mixture_of_other_formulas": [{"formula": "Nb3Sb", "space_group": "Pm-3n", "share_of_atoms": 0.667, "formation_energy_eV_per_atom": -0.364, "structure_is_from": "the Materials Project"}, {"formula": "V3Sb", "space_group": "Pm-3n", "share_of_atoms": 0.333, "formation_energy_eV_per_atom": -0.278, "structure_is_from": "the Materials Project"}], "energy_above_that_mixture_meV_per_atom": 62}, "notes_on_the_results": {"notes": ["Only some starts reach its moments, and DFT often gives such a metal moments that the real one lacks, so this one's may not be real."]}, "run_times": {"relaxation_and_ground_state": ["The learned potential PET-OMat, first guess at the structure, which DFT may not use (8 atoms): 9 s on 4 vCPUs (Intel Xeon).", "r²SCAN single point, 11 runs: from 8 s (8 atoms, 250 k-points, spin-polarised, light settings) to 23 s (8 atoms, 54 k-points, spin-polarised) on 4 vCPUs, summing to 2.4 min.", "r²SCAN single point, 8 runs (spin-polarised): from 11 s (16 atoms, 128 k-points, light settings) to 40 s (32 atoms, 64 k-points, light settings) on 16 vCPUs, summing to 3.1 min.", "r²SCAN relaxation, 2 runs (8 atoms, 250 k-points, 5 steps): 20 to 30 s each on 4 vCPUs (Intel Xeon).", "r²SCAN relaxation (16 atoms, 175 k-points, spin-polarised, 5 steps): 18 s on 16 vCPUs (AMD EPYC).", "r²SCAN single point with band energies (16 atoms, 320 k-points, bands at 108 k-points, spin-polarised): 96 s on 16 vCPUs (Intel Xeon).", "r²SCAN single point with density of states (16 atoms, 64 k-points, 512-point k-mesh for the density of states, spin-polarised): 35 s on 16 vCPUs (Intel Xeon).", "r²SCAN+SOC single point with density of states (16 atoms, 64 k-points, 512-point k-mesh for the density of states): 2.2 min on 16 vCPUs (Intel Xeon).", "Together these used 2.3 vCPU-hours."]}}